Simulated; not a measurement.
{"formula": "LaSc2Ag2", "space_group": "P4/mbm", "property": "orbital make-up of the electronic states", "method": {"name": "r²SCAN, with Löwdin's projections of the states", "program": "our DFT code", "known_error": "In our tests on 61 crystals, our DFT code and VASP agreed within 0.05 eV on a centre and 1 point on a share nine times in ten, but another choice of orbitals often changes a share by 10 to 60% of itself, and typically moves a centre by 0.1 eV, or by 0.3 for an early metal's d and 0.7 for a metal's p."}, "notes": ["Our DFT code projects the states on free atoms' orbitals, made orthogonal by Löwdin's method, and our own script averages over energy, so counts and shares are approximate.", "A shell's centre is the mean energy of the middle 80% of its filled states, over all its element's atoms, and its marks are the means around their 10% and 90% points. Its count includes its share of the bonds, so a formally empty shell has one too.", "Energies are from the Fermi level, and states are counted down to −12 eV, or −17 for La 5d and Sc 3d. A shell may have gaps between its marks, so its centre is a mean and needn't be a level. Weight in a distant band can pull a mark far out, and the centre too.", "Densities of states are of both spins, and are converged to about 5%, except beside narrow peaks and in dips. Those at the Fermi level are averaged over about 0.1 eV, so beside a steep edge they take in its tail.", "The rest of the states lies in shells that aren't named, such as most elements' outer s, or in no orbital, as between the atoms. Most metals' empty p shells aren't projected on, so their neighbours' counts and shares take in part of that weight.", "The d shells of La and Sc are wide enough to take in part of the neighbours' states, so their weight in the filled states and at the Fermi level can be too high.", "The f shell of La is empty in the free atom, so its count is mixed in from other states, and its weight in the filled states and at the Fermi level depends much on the projection.", "The remaining notes are on the crystal's structure and ground state.", "r²SCAN can give a metal moments that are too large, or that the real one lacks, and can choose the wrong order."], "caution": "The crystal's structure or ground state is in some doubt; see the notes after the results.", "values": {"filled_shells": {"La 5d": {"electrons_per_atom": 2.7, "centre_eV": -1.28, "lower_mark_eV": -4.2, "upper_mark_eV": -0.2}, "La 4f": {"electrons_per_atom": 0.1, "centre_eV": -1.01, "lower_mark_eV": -4.2, "upper_mark_eV": -0.1}, "Sc 3d": {"electrons_per_atom": 1.8, "centre_eV": -1.35, "lower_mark_eV": -4.8, "upper_mark_eV": -0.2}, "Ag 4d": {"electrons_per_atom": 9.7, "centre_eV": -5.13, "lower_mark_eV": -5.5, "upper_mark_eV": -4.7}}, "states_at_the_fermi_level_per_eV_per_atom": 0.65, "mean_states_per_eV_per_atom_in_ranges_from_the_fermi_level": {"−1.5 to 0 eV": 0.82, "−0.3 to 0 eV": 1.05, "0 to 0.3 eV": 0.55, "0 to 1.5 eV": 1.14}, "shares_at_the_fermi_level_percent": {"Sc 3d": 44, "La 5d": 32, "Ag 4d": 3, "La 4f": 3, "the rest": 18}, "states_at_the_fermi_level_per_eV_per_atom_of_its_element": {"La 5d": 1.04, "La 4f": 0.082, "Sc 3d": 0.72, "Ag 4d": 0.05}}, "structure": {"cell": {"a": 8.405, "c": 3.22}, "sites": [["La", "2a", 0, 0, 0], ["Sc", "4g", 0.1395, 0.6395, 0], ["Ag", "4h", 0.3463, 0.8463, 0.5]], "relaxed_in": "r²SCAN", "starting_structure": "a calculated one from the Alexandria database"}, "ground_state": {"method": "r²SCAN", "program": "our DFT code", "energy_above_hull_meV_per_atom": 88, "magnetic_order": "ferromagnetic", "kind_of_order_is_decided_in_this_method": false}, "notes_on_the_results": {"notes": ["Within 1.5 eV of the Fermi level the density of states, per eV and atom and averaged over about 0.1 eV, is highest (1.73) at +0.60 eV. Within 1.5 eV of the Fermi level it is lowest (0.35) at the lower end of that range.", "The remaining notes are on the crystal's structure and ground state.", "The magnetic order is undecided, since the lowest states are too close to rank with confidence."]}, "run_times": {"this_property": ["Our DFT code, r²SCAN single point with density of states (10 atoms, 275 k-points, 1,280-point k-mesh for the density of states, spin-polarised): 43 s on 16 vCPUs (AMD EPYC)."]}}